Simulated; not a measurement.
{"formula": "PrAgAs2", "space_group": "Pnma", "property": "optical response and colour of a metal", "method": {"name": "r²SCAN", "program": "our DFT code", "known_error": "In our tests on 21 metals, its reflectance near 633 nm missed the measured one by 4 percentage points in the median, but by 19 to 28 in copper, TiN and AuAl₂, and in an earlier test by 38 in VN."}, "notes": ["The spectrum is that of independent particles, without local fields or spin–orbit coupling. The free electrons' damping isn't calculated, but taken as 0.1 eV. The transitions between bands are smeared by 0.1 eV, and their lifetimes, which would smooth peaks and dips, are left out.", "A reflectance is a flat surface's at normal incidence, and the colour is that of its mirror reflection in daylight. They and ε are means over polarisations. The film is free-standing and has that mean ε, and the sunlight is AM1.5G. The sphere is far smaller than the wavelength, and a value for a range is a mean over photon energy.", "r²SCAN puts the filled d bands of Ag too high, so any transitions from them begin too low, in a true metal by some tenths of an eV. The 4f electrons of Pr are held in the core, so every transition from or to them is missing.", "The lowest plasmon is taken as the first energy at which ε₁ rises through zero with an ε₂ under 2, or under 5 if that zero is sharp. The strongest peak of energy loss can lie far higher. Over 8 eV ε₁ often grazes zero, so the plasmon can be many eV wide, and another zero could have counted. Its energy hasn't been tested against measurement.", "The remaining notes are on the crystal's structure and ground state.", "Pr is calculated as trivalent, with its 4f electrons held in the core, so their moment and levels are left out. Its PAW file is pslibrary's, regenerated with an added f projector that was set by agreement with VASP."], "structure": {"cell": {"a": 21.475, "b": 4.046, "c": 4.104}, "sites": [["Pr", "4c", 0.1153, 0.25, 0.2235], ["Ag", "4c", 0.2502, 0.25, 0.722], ["As", "4c", 0.002, 0.25, 0.6958], ["As", "4c", 0.3371, 0.25, 0.2228]], "relaxed_in": "r²SCAN", "starting_structure": "a measured one from the Crystallography Open Database"}, "values": {"unscreened_plasma_energy_of_free_electrons_eV": 2.26, "least_unscreened_plasma_energy_over_polarisations_eV": 0.73, "polarisation_of_plasmon_and_onset": "along b", "lowest_plasmon_eV": 14.18, "interband_onset_eV": null, "reflectance_percent": {"450 nm": 48, "550 nm": 45, "633 nm": 46, "650 nm": 45}, "permittivity_at_633_nm": {"ε1": 12, "ε2": 16}, "interband_ε2": {"0.5 eV": 7.7, "0.75 eV": 12, "1 eV": 10, "1.25 eV": 14, "1.5 eV": 17, "2 eV": 16, "3 eV": 15, "5 eV": 8.7}, "colour_CIELAB": {"L*": 73, "a*": 1, "b*": -2, "C*": 2}, "sunlight_absorbed_by_an_opaque_piece_percent": 54, "daylight_through_a_10_nm_film_percent": 26, "width_of_hyperbolic_range_eV": 0.1, "absorption_of_a_small_sphere_in_water_um2_per_um3": {"400 to 700 nm": 11, "700 to 1350 nm": 3.5}, "mean_interband_ε2_from_800_to_2500_nm": 13}, "ground_state": {"method": "r²SCAN", "program": "our DFT code", "energy_above_hull_meV_per_atom": 0, "magnetic_order_without_4f_moments": "none"}, "notes_on_the_results": {"notes": ["The free electrons' plasma energy is 2.26 eV (0.7 along a, 3.2 along b and 2.2 along c). The plasmon is given for light polarised along b, where the crystal conducts best. That polarisation's ε₁ first rises through zero at 0.50 eV, but with an ε₂ of 20 that is too damped to count as a plasmon. The lowest zero that is sharp, or has little loss, is the plasmon at 14.18 eV.", "Up to 8 eV, the mean ε₂ of the transitions between bands has a local peak of 19 at 2.6 eV. For light polarised along b, the ε₂ of the transitions between bands is already over 1 at 0.3 eV, the lowest energy that is looked at, so no onset is given. A clear window, in which it stays under 1 just above the plasmon, is looked for only where the plasmon lies under 5 eV.", "At 633 nm, depending on the polarisation, it reflects 44% along a, 46% along b and 47% along c, a contrast of 3 points.", "The absorption of a small sphere of it in water has no strong, clear peak between 0.5 and 5 eV, but rises to 57 μm² per μm³ by 5 eV. The sphere's plasmon needs ε₁ near −3.5 and a small ε₂.", "From 0.3 eV, the lowest energy that is looked at, to 0.40 eV the crystal is hyperbolic: ε₁ is negative for one polarisation and positive for another, and in both larger in size than ε₂. The loss matters least at 0.30 eV, where ε is 15 + 4.7i along a, −67 + 44i along b and −26 + 27i along c. Its upper end is set by the negative ε₁, and just beyond it ε is −22 + 23i along b."]}, "run_times": {"this_property": ["Our DFT code, r²SCAN single point with independent-particle optics (16 atoms, 162 k-points, 243 bands, k·p interpolation between the k-points): 6.2 min on 4 vCPUs (AMD EPYC)."]}}